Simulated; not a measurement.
{"formula": "Hg2IBr3", "space_group": "Pmm2", "property": "relaxed structure and formation energy", "method": {"name": "r²SCAN+rVV10", "program": "dft", "known_error": "On layered crystals in our tests, it missed measured formation enthalpies by 0.08 eV per atom and volumes by 1.9% on average. Its competing phases and elements may have used any of our builds. Put on one zero, their energies agreed within 0.13 meV per atom in nine of ten, but about one magnetic run in fifty ended in another state."}, "notes": ["A learned potential took the relaxation's first steps, and DFT finished it. No distortion of lower symmetry was looked for, except any that an order of spins or orbitals brings, so the crystal may be unstable against one.", "The values with spin–orbit coupling rest on a further run, with no atom moved. All the others leave it out.", "The hull is built from a list of measured and predicted phases of these elements, in the same method. Most of those were relaxed by a learned potential and then loosely by DFT, which in a few left the potential's cell as it was.", "A label such as Hg1 counts that element's sites, in the structure's order.", "The gap of a halide in r²SCAN+rVV10 is typically 25 to 35% too narrow, by our tests.", "With spin–orbit coupling a gap in r²SCAN+rVV10 is usually too narrow, so it needn't be nearer the real one than the gap without."], "values": {"formation_energy_eV_per_atom": -0.452, "energy_above_hull_meV_per_atom": 38, "cohesive_energy_eV_per_atom": 1.68, "band_gap_eV": 1.29, "gap_is_direct": true, "least_direct_gap_eV": 1.29, "density_g_per_cm3": 6.2, "volume_Å3_per_atom": 34.3, "magnetic_order": "none", "formation_energy_with_spin_orbit_eV_per_atom": -0.452, "band_gap_with_spin_orbit_eV": 1.13, "least_direct_gap_with_spin_orbit_eV": 1.13, "dimensions_of_bonding": 2, "is_polar": true, "nearest_neighbours_Å": {"Hg–Br": 2.64, "Hg–I": 2.79}, "neighbours": {"Hg1": "2 Br at 2.66 Å and 2 I at 2.79 Å [HgBr₂I₂ tetrahedron, angles 101 to 113°]", "Hg2": "4 Br (2 at 2.64 and 2 at 2.66 Å) [HgBr₄ tetrahedron]", "I": "2 Hg at 2.79 Å (101° apart)", "Br1": "2 Hg at 2.64 Å (106° apart)", "Br2": "2 Hg at 2.66 Å (105° apart)", "Br3": "2 Hg at 2.66 Å (108° apart)"}, "lowest_mixture_of_other_formulas": [{"formula": "HgBr2", "space_group": "Cmc2_1", "share_of_atoms": 0.75, "formation_energy_eV_per_atom": -0.542, "structure_is_from": "the Materials Project"}, {"formula": "HgI2", "space_group": "Cmc2_1", "share_of_atoms": 0.25, "formation_energy_eV_per_atom": -0.332, "structure_is_from": "the Materials Project"}], "energy_above_that_mixture_meV_per_atom": 38}, "structure": {"cell": {"a": 4.221, "b": 4.306, "c": 11.322}, "sites": [["Hg", "1a", 0, 0, 0], ["Hg", "1d", 0.5, 0.5, 0.4812], ["I", "1b", 0, 0.5, 0.8428], ["Br", "1b", 0, 0.5, 0.3411], ["Br", "1c", 0.5, 0, 0.1436], ["Br", "1c", 0.5, 0, 0.6192]], "relaxed_in": "r²SCAN+rVV10", "before_relaxation": {"source": "a calculated one from the Open Quantum Materials Database", "space_group": "Pmm2", "cell": {"a": 4.277, "b": 4.368, "c": 12.383}, "sites": [["Hg", "1a", 0, 0, 0], ["Hg", "1d", 0.5, 0.5, 0.4941], ["I", "1b", 0, 0.5, 0.8555], ["Br", "1b", 0, 0.5, 0.3645], ["Br", "1c", 0.5, 0, 0.1327], ["Br", "1c", 0.5, 0, 0.6215]]}}, "notes_on_the_results": {"notes": ["Through its 2 I and 2 Br, Hg1 shares corners with 4 Hg (Hg–Br/I–Hg 101 to 105°). Through its 4 Br, Hg2 shares corners with 4 Hg (Hg–Br–Hg 106 to 108°).", "The strongest bonds, judged by their lengths, form layers, and the shortest contact between those is Br–Br at 3.75 Å.", "The formation energy is relative to solid Hg, solid I₂ and solid Br₂.", "Another structure of this formula, one from Alexandria in space group C2/m, lies 33 meV per atom below the crystal. That structure has a formation energy of −0.485 eV per atom and 33.6 Å³ per atom, and is listed with 12 atoms in its primitive cell. On its own mesh of k-points, that structure's gap is 2.3 eV in r²SCAN+rVV10.", "No moments survive from a start with parallel spins.", "The band gap is direct, at Γ."]}, "run_times": {"relaxation_and_ground_state": ["The learned potential PET-MAD, first guess at the structure, which DFT may not use (6 atoms): 12 s on 4 vCPUs (AMD EPYC).", "r²SCAN+rVV10 single point, 2 runs (6 atoms): 7 s (32 k-points) and 14 s (50 k-points, spin-polarised) on 4 vCPUs (Intel Xeon).", "r²SCAN+rVV10 relaxation (6 atoms, 50 k-points, 7 steps): 19 s on 4 vCPUs (Intel Xeon).", "r²SCAN+rVV10 relaxation (6 atoms, 196 k-points, 2 steps): 8 s on 16 vCPUs (Intel Xeon).", "r²SCAN+rVV10 single point with band energies, 2 runs (6 atoms, 50 k-points): 10 s (bands at 14 k-points) and 19 s (bands at 84 k-points) on 4 vCPUs (Intel Xeon).", "r²SCAN+rVV10+SOC single point with band energies, 2 runs (6 atoms, 32 k-points): 10 s (bands at 13 k-points) and 11 s (with a search for the band edges over many further k-points) on 16 vCPUs (Intel Xeon).", "Together these used 13 vCPU-minutes."]}}